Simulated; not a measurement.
{"formula": "Ca2LaFe3O8", "space_group": "Pmc2_1", "property": "band gap and magnetic moments under pressure", "method": {"name": "r²SCAN+U (U = 2.5 eV on Fe), from cells of slightly less and more volume with the shape and atoms relaxed, at 0 K", "program": "dft", "known_error": "In our tests of r²SCAN on nine mostly stiff crystals without moments, the gap's dE/d ln V was on average 1.0 eV from the measured one and its dE/dP 7 meV per GPa, though a soft crystal's error per GPa can be many times that, and those tests say nothing of a magnet's slopes."}, "notes": ["The remaining notes are on the crystal's structure and ground state.", "In our tests on oxides, the gap in r²SCAN with a U missed measured ones by 0.5 eV on average, and was about as often too wide as too narrow.", "r²SCAN+U can choose the wrong magnetic order, or give one to a crystal that really has none."], "values": {"gap_slope_with_pressure_meV_per_GPa": -20.9, "gap_slope_with_log_volume_eV": 3.11, "least_direct_gap_slope_with_log_volume_eV": 2.37, "log_moment_slope_with_log_volume": 0.1, "hydrostatic_bulk_modulus_GPa": 149}, "structure": {"cell": {"a": 11.225, "b": 5.586, "c": 5.513}, "sites": [["Ca", "4c", 0.3158, 0.2269, 0], ["La", "2a", 0, 0.241, 0.0608], ["Fe", "2b", 0.5, 0.3145, 0.4804], ["Fe", "4c", 0.1768, 0.2601, 0.5332], ["O", "2a", 0, 0.3253, 0.5241], ["O", "2b", 0.5, 0.3788, 0.1379], ["O", "4c", 0.1485, 0.0244, 0.81], ["O", "4c", 0.2019, 0.4689, 0.2536], ["O", "4c", 0.358, 0.1708, 0.5684]], "relaxed_in": "r²SCAN+U (U = 2.5 eV on Fe)", "starting_structure": "a calculated one from the Open Quantum Materials Database"}, "ground_state": {"method": "r²SCAN+U", "program": "dft", "energy_above_hull_meV_per_atom": 0, "band_gap_eV": 2.42, "magnetic_order": "antiferromagnetic"}, "notes_on_the_results": {"notes": ["With 2% less and more volume (steps of 0.02 in ln V), and the shape and atoms relaxed, in the same magnetic order, the pressure changes by +3.10 and −2.85 GPa, which is a bulk modulus of 149 GPa. Each 1% of volume changes a by 0.37%, b by 0.25% and c by 0.38%.", "The r²SCAN+U gap changes by −63 meV when squeezed and by +61 meV when stretched, so dE/d ln V is 3.11 eV and dE/dP is −20.9 meV per GPa.", "The least direct gap changes by −49 meV when squeezed and by +45 meV when stretched, so its dE/d ln V is 2.37 eV and its dE/dP is −16.0 meV per GPa.", "The integral of the spin density's size, which is 0.95 μB per atom, changes by −0.21% when squeezed and by +0.19% when stretched, so d ln m/d ln V is 0.10."]}, "run_times": {"this_property": ["r²SCAN+U relaxation in a fixed cell, 6 runs (56 atoms, 64 k-points, spin-polarised): from 85 s (2 steps) to 4.3 min (5 steps) on 16 vCPUs (AMD EPYC), summing to 16 min.", "r²SCAN+U single point with band energies, 3 runs (56 atoms, 64 k-points, spin-polarised): from 1.7 min (bands at 30 k-points) to 2.2 min (bands at 36 k-points) on 16 vCPUs (AMD EPYC), summing to 5.8 min.", "Together these used 5.9 vCPU-hours."]}}